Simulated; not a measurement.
{"formula": "MgAl6O10", "space_group": "Cm", "property": "infrared spectrum", "method": {"name": "r²SCAN, from the harmonic vibrations at Γ and the Born charges", "program": "dft", "known_error": "In our tests of r²SCAN on 200 measured infrared and Raman lines of 41 crystals, half of the frequencies were within 1.6% and nine in ten within 7%, soft ones worst, but no intensity was compared with a measurement."}, "notes": ["By symmetry, the optical modes are 119A′ + 82A″, seen in both Raman and infrared spectra.", "Only a few kinds of bond are examined in naming a mode's motion, so it may also stretch others.", "The lines are at their harmonic, transverse frequencies. Stability away from Γ wasn't calculated. Intensities are areas, averaged over directions and for a mole of the formula as it's written. A relative one has the largest as 100. Brackets give the direction of the field that is absorbed. Only the main shares of the kinetic energy are given.", "The remaining notes are on the crystal's structure and ground state.", "The gap in r²SCAN is typically 20 to 30% too narrow, by our tests."], "caution": "Some of these results are doubtful; see the notes after them.", "structure": {"cell": {"a": 9.772, "b": 5.668, "c": 23.122, "beta": 98.43}, "sites": [["Mg", "2a", 0.0014, 0, 0], ["Mg", "2a", 0.0565, 0, 0.1552], ["Mg", "2a", 0.4064, 0, 0.2056], ["Mg", "2a", 0.6505, 0, 0.9487], ["Al", "2a", 0.1205, 0, 0.8731], ["Al", "2a", 0.1471, 0, 0.3892], ["Al", "2a", 0.1929, 0, 0.6063], ["Al", "2a", 0.2476, 0, 0.7504], ["Al", "2a", 0.3262, 0, 0.9753], ["Al", "2a", 0.4649, 0, 0.3614], ["Al", "2a", 0.5103, 0, 0.578], ["Al", "2a", 0.5286, 0, 0.0781], ["Al", "2a", 0.6003, 0, 0.8072], ["Al", "2a", 0.7314, 0, 0.1799], ["Al", "2a", 0.7262, 0, 0.6832], ["Al", "2a", 0.8044, 0, 0.4115], ["Al", "2a", 0.8566, 0, 0.5557], ["Al", "2a", 0.9334, 0, 0.2834], ["Al", "4b", 0.0799, 0.2503, 0.484], ["Al", "4b", 0.1841, 0.2521, 0.283], ["Al", "4b", 0.2792, 0.2495, 0.0781], ["Al", "4b", 0.3751, 0.2547, 0.8732], ["Al", "4b", 0.4724, 0.2554, 0.6842], ["O", "2a", 0.0705, 0, 0.7211], ["O", "2a", 0.088, 0, 0.2428], ["O", "2a", 0.1643, 0, 0.5293], ["O", "2a", 0.196, 0, 0.0321], ["O", "2a", 0.2768, 0, 0.3326], ["O", "2a", 0.2748, 0, 0.8282], ["O", "2a", 0.3776, 0, 0.1225], ["O", "2a", 0.3814, 0, 0.6306], ["O", "2a", 0.4546, 0, 0.924], ["O", "2a", 0.494, 0, 0.4364], ["O", "2a", 0.5704, 0, 0.7256], ["O", "2a", 0.6024, 0, 0.2367], ["O", "2a", 0.6694, 0, 0.5311], ["O", "2a", 0.6815, 0, 0.0366], ["O", "2a", 0.7765, 0, 0.8329], ["O", "2a", 0.7836, 0, 0.3305], ["O", "2a", 0.8623, 0, 0.1289], ["O", "2a", 0.8739, 0, 0.6348], ["O", "2a", 0.972, 0, 0.9168], ["O", "2a", 0.9913, 0, 0.4322], ["O", "4b", 0.026, 0.2492, 0.8327], ["O", "4b", 0.0377, 0.2356, 0.3307], ["O", "4b", 0.1152, 0.2722, 0.6317], ["O", "4b", 0.1391, 0.2776, 0.1289], ["O", "4b", 0.2163, 0.2502, 0.4307], ["O", "4b", 0.2349, 0.219, 0.9241], ["O", "4b", 0.3254, 0.2776, 0.2368], ["O", "4b", 0.3197, 0.2502, 0.7209], ["O", "4b", 0.4214, 0.2247, 0.032], ["O", "4b", 0.4408, 0.2498, 0.5326]], "relaxed_in": "r²SCAN", "starting_structure": "a calculated one from the Materials Project"}, "values": {"infrared_active_lines": 201, "strongest_line_cm-1": 510, "its_intensity_km_per_mol": 979, "total_intensity_km_per_mol": 12662, "highest_polar_longitudinal_frequency_cm-1": 925, "lines": [{"frequency_cm-1": 70, "symmetry": "A′ (⊥ b)", "relative_intensity": 0, "raman_active": true, "kinetic_energy": "Al 47%, O 46%"}, {"frequency_cm-1": 71, "symmetry": "A″ (∥ b)", "relative_intensity": 0, "raman_active": true, "kinetic_energy": "Al 46%, O 46%"}, {"frequency_cm-1": 73, "symmetry": "A′ (⊥ b)", "relative_intensity": 0, "raman_active": true, "kinetic_energy": "Al 48%, O 46%"}, {"frequency_cm-1": 75, "symmetry": "A″ (∥ b)", "relative_intensity": 0, "raman_active": true, "kinetic_energy": "Al 48%, O 46%"}, {"frequency_cm-1": 124, "symmetry": "A′ (⊥ b)", "relative_intensity": 0, "raman_active": true, "kinetic_energy": "Al 48%, O 46%"}, {"frequency_cm-1": 126, "symmetry": "A″ (∥ b)", "relative_intensity": 0, "raman_active": true, "kinetic_energy": "Al 47%, O 46%"}, {"frequency_cm-1": 145, "symmetry": "A″ (∥ b)", "relative_intensity": 0, "raman_active": true, "kinetic_energy": "Al 52%, O 43%"}, {"frequency_cm-1": 147, "symmetry": "A′ (⊥ b)", "relative_intensity": 0, "raman_active": true, "kinetic_energy": "O 47%, Al 46%"}, {"frequency_cm-1": 148, "symmetry": "A′ (⊥ b)", "relative_intensity": 0, "raman_active": true, "kinetic_energy": "Al 49%, O 46%"}, {"frequency_cm-1": 152, "symmetry": "A′ (⊥ b)", "relative_intensity": 0, "raman_active": true, "kinetic_energy": "Al 48%, O 47%"}, {"frequency_cm-1": 199, "symmetry": "A″ (∥ b)", "relative_intensity": 0, "raman_active": true, "kinetic_energy": "Al 62%, O 36%"}, {"frequency_cm-1": 203, "symmetry": "A′ (⊥ b)", "relative_intensity": 0, "raman_active": true, "kinetic_energy": "Al 59%, O 35%"}, {"frequency_cm-1": 229, "symmetry": "A′ (⊥ b)", "relative_intensity": 0, "raman_active": true, "kinetic_energy": "Al 45%, O 32%, Mg 23%"}, {"frequency_cm-1": 229, "symmetry": "A″ (∥ b)", "relative_intensity": 0, "raman_active": true, "kinetic_energy": "Al 37%, O 36%, Mg 27%"}, {"frequency_cm-1": 237, "symmetry": "A″ (∥ b)", "relative_intensity": 2, "raman_active": true, "kinetic_energy": "Al 64%, O 34%"}, {"frequency_cm-1": 240, "symmetry": "A″ (∥ b)", "relative_intensity": 0, "raman_active": true, "kinetic_energy": "Al 66%, O 33%"}, {"frequency_cm-1": 241, "symmetry": "A′ (⊥ b)", "relative_intensity": 0, "raman_active": true, "kinetic_energy": "Al 65%, O 27%"}, {"frequency_cm-1": 251, "symmetry": "A″ (∥ b)", "relative_intensity": 0, "raman_active": true, "kinetic_energy": "Al 72%, O 27%"}, {"frequency_cm-1": 251, "symmetry": "A′ (⊥ b)", "relative_intensity": 0, "raman_active": true, "kinetic_energy": "Al 42%, O 40%, Mg 18%"}, {"frequency_cm-1": 253, "symmetry": "A″ (∥ b)", "relative_intensity": 0, "raman_active": true, "kinetic_energy": "Al 63%, O 29%"}, {"frequency_cm-1": 257, "symmetry": "A″ (∥ b)", "relative_intensity": 0, "raman_active": true, "kinetic_energy": "Al 74%, O 24%"}, {"frequency_cm-1": 258, "symmetry": "A′ (⊥ b)", "relative_intensity": 0, "raman_active": true, "kinetic_energy": "Al 55%, O 31%"}, {"frequency_cm-1": 263, "symmetry": "A″ (∥ b)", "relative_intensity": 0, "raman_active": true, "kinetic_energy": "Al 74%, O 26%"}, {"frequency_cm-1": 269, "symmetry": "A″ (∥ b)", "relative_intensity": 1, "raman_active": true, "kinetic_energy": "Al 66%, O 28%"}, {"frequency_cm-1": 274, "symmetry": "A″ (∥ b)", "relative_intensity": 0, "raman_active": true, "kinetic_energy": "Al 54%, O 46%"}, {"frequency_cm-1": 275, "symmetry": "A′ (⊥ b)", "relative_intensity": 0, "raman_active": true, "kinetic_energy": "O 48%, Al 41%"}, {"frequency_cm-1": 277, "symmetry": "A′ (⊥ b)", "relative_intensity": 2, "raman_active": true, "kinetic_energy": "Al 59%, O 38%"}, {"frequency_cm-1": 280, "symmetry": "A″ (∥ b)", "relative_intensity": 0, "raman_active": true, "kinetic_energy": "Al 64%, O 34%"}, {"frequency_cm-1": 282, "symmetry": "A′ (⊥ b)", "relative_intensity": 0, "raman_active": true, "kinetic_energy": "Al 61%, O 33%"}, {"frequency_cm-1": 288, "symmetry": "A′ (⊥ b)", "relative_intensity": 1, "raman_active": true, "kinetic_energy": "O 45%, Al 42%"}, {"frequency_cm-1": 292, "symmetry": "A″ (∥ b)", "relative_intensity": 1, "raman_active": true, "kinetic_energy": "O 70%, Al 23%"}, {"frequency_cm-1": 294, "symmetry": "A′ (⊥ b)", "relative_intensity": 11, "raman_active": true, "kinetic_energy": "Mg 51%, O 25%, Al 24%"}, {"frequency_cm-1": 298, "symmetry": "A″ (∥ b)", "relative_intensity": 2, "raman_active": true, "kinetic_energy": "Al 52%, O 37%"}, {"frequency_cm-1": 303, "symmetry": "A′ (⊥ b)", "relative_intensity": 1, "raman_active": true, "kinetic_energy": "Mg 39%, O 32%, Al 29%"}, {"frequency_cm-1": 304, "symmetry": "A″ (∥ b)", "relative_intensity": 0, "raman_active": true, "kinetic_energy": "O 48%, Al 27%, Mg 24%"}, {"frequency_cm-1": 306, "symmetry": "A′ (⊥ b)", "relative_intensity": 1, "raman_active": true, "kinetic_energy": "Al 47%, O 32%, Mg 21%"}, {"frequency_cm-1": 306, "symmetry": "A′ (⊥ b)", "relative_intensity": 1, "raman_active": true, "kinetic_energy": "Al 49%, O 28%, Mg 23%"}, {"frequency_cm-1": 307, "symmetry": "A″ (∥ b)", "relative_intensity": 0, "raman_active": true, "kinetic_energy": "Al 53%, O 35%"}, {"frequency_cm-1": 310, "symmetry": "A′ (⊥ b)", "relative_intensity": 3, "raman_active": true, "kinetic_energy": "Al 41%, O 35%, Mg 24%"}, {"frequency_cm-1": 311, "symmetry": "A′ (⊥ b)", "relative_intensity": 2, "raman_active": true, "kinetic_energy": "Al 48%, O 27%, Mg 26%"}, {"frequency_cm-1": 312, "symmetry": "A″ (∥ b)", "relative_intensity": 0, "raman_active": true, "kinetic_energy": "Al 49%, Mg 27%, O 24%"}, {"frequency_cm-1": 316, "symmetry": "A″ (∥ b)", "relative_intensity": 0, "raman_active": true, "kinetic_energy": "O 43%, Al 38%, Mg 19%"}, {"frequency_cm-1": 319, "symmetry": "A′ (⊥ b)", "relative_intensity": 0, "raman_active": true, "kinetic_energy": "O 36%, Al 35%, Mg 29%"}, {"frequency_cm-1": 320, "symmetry": "A″ (∥ b)", "relative_intensity": 0, "raman_active": true, "kinetic_energy": "O 42%, Al 37%, Mg 22%"}, {"frequency_cm-1": 320, "symmetry": "A′ (⊥ b)", "relative_intensity": 5, "raman_active": true, "kinetic_energy": "Al 45%, O 32%, Mg 23%"}, {"frequency_cm-1": 324, "symmetry": "A′ (⊥ b)", "relative_intensity": 3, "raman_active": true, "kinetic_energy": "Al 47%, O 46%"}, {"frequency_cm-1": 325, "symmetry": "A″ (∥ b)", "relative_intensity": 2, "raman_active": true, "kinetic_energy": "O 43%, Al 41%, Mg 16%"}, {"frequency_cm-1": 328, "symmetry": "A′ (⊥ b)", "relative_intensity": 4, "raman_active": true, "kinetic_energy": "O 39%, Al 38%, Mg 23%"}, {"frequency_cm-1": 329, "symmetry": "A″ (∥ b)", "relative_intensity": 0, "raman_active": true, "kinetic_energy": "Al 65%, O 32%"}, {"frequency_cm-1": 330, "symmetry": "A′ (⊥ b)", "relative_intensity": 5, "raman_active": true, "kinetic_energy": "Al 37%, Mg 32%, O 31%"}, {"frequency_cm-1": 335, "symmetry": "A′ (⊥ b)", "relative_intensity": 0, "raman_active": true, "kinetic_energy": "O 59%, Al 39%"}, {"frequency_cm-1": 337, "symmetry": "A″ (∥ b)", "relative_intensity": 0, "raman_active": true, "kinetic_energy": "O 98%"}, {"frequency_cm-1": 337, "symmetry": "A′ (⊥ b)", "relative_intensity": 0, "raman_active": true, "kinetic_energy": "O 44%, Al 42%"}, {"frequency_cm-1": 338, "symmetry": "A″ (∥ b)", "relative_intensity": 0, "raman_active": true, "kinetic_energy": "O 53%, Al 34%"}, {"frequency_cm-1": 342, "symmetry": "A″ (∥ b)", "relative_intensity": 0, "raman_active": true, "kinetic_energy": "O 84%"}, {"frequency_cm-1": 344, "symmetry": "A′ (⊥ b)", "relative_intensity": 1, "raman_active": true, "kinetic_energy": "O 57%, Al 35%"}, {"frequency_cm-1": 351, "symmetry": "A′ (⊥ b)", "relative_intensity": 0, "raman_active": true, "kinetic_energy": "O 59%, Al 28%"}, {"frequency_cm-1": 355, "symmetry": "A′ (⊥ b)", "relative_intensity": 4, "raman_active": true, "kinetic_energy": "Al 49%, O 44%"}, {"frequency_cm-1": 357, "symmetry": "A″ (∥ b)", "relative_intensity": 0, "raman_active": true, "kinetic_energy": "O 91%"}, {"frequency_cm-1": 359, "symmetry": "A″ (∥ b)", "relative_intensity": 1, "raman_active": true, "kinetic_energy": "O 71%, Al 26%"}, {"frequency_cm-1": 361, "symmetry": "A′ (⊥ b)", "relative_intensity": 3, "raman_active": true, "kinetic_energy": "Mg 35%, Al 33%, O 32%"}, {"frequency_cm-1": 363, "symmetry": "A′ (⊥ b)", "relative_intensity": 0, "raman_active": true, "kinetic_energy": "Al 59%, O 32%"}, {"frequency_cm-1": 364, "symmetry": "A″ (∥ b)", "relative_intensity": 3, "raman_active": true, "kinetic_energy": "O 80%, Al 19%"}, {"frequency_cm-1": 367, "symmetry": "A′ (⊥ b)", "relative_intensity": 1, "raman_active": true, "kinetic_energy": "O 62%, Al 37%"}, {"frequency_cm-1": 371, "symmetry": "A″ (∥ b)", "relative_intensity": 2, "raman_active": true, "kinetic_energy": "Al 51%, O 49%"}, {"frequency_cm-1": 374, "symmetry": "A″ (∥ b)", "relative_intensity": 2, "raman_active": true, "kinetic_energy": "O 82%, Al 17%"}, {"frequency_cm-1": 379, "symmetry": "A′ (⊥ b)", "relative_intensity": 8, "raman_active": true, "kinetic_energy": "O 56%, Al 42%"}, {"frequency_cm-1": 381, "symmetry": "A″ (∥ b)", "relative_intensity": 7, "raman_active": true, "kinetic_energy": "O 65%, Al 34%"}, {"frequency_cm-1": 385, "symmetry": "A′ (⊥ b)", "relative_intensity": 0, "raman_active": true, "kinetic_energy": "O 54%, Al 40%"}, {"frequency_cm-1": 386, "symmetry": "A″ (∥ b)", "relative_intensity": 2, "raman_active": true, "kinetic_energy": "O 63%, Al 32%"}, {"frequency_cm-1": 388, "symmetry": "A′ (⊥ b)", "relative_intensity": 8, "raman_active": true, "kinetic_energy": "Al 61%, O 34%"}, {"frequency_cm-1": 391, "symmetry": "A″ (∥ b)", "relative_intensity": 2, "raman_active": true, "kinetic_energy": "O 74%, Al 24%"}, {"frequency_cm-1": 391, "symmetry": "A′ (⊥ b)", "relative_intensity": 0, "raman_active": true, "kinetic_energy": "O 63%, Al 34%"}, {"frequency_cm-1": 397, "symmetry": "A″ (∥ b)", "relative_intensity": 0, "raman_active": true, "kinetic_energy": "O 85%"}, {"frequency_cm-1": 398, "symmetry": "A′ (⊥ b)", "relative_intensity": 8, "raman_active": true, "kinetic_energy": "O 71%, Al 29%"}, {"frequency_cm-1": 401, "symmetry": "A′ (⊥ b)", "relative_intensity": 4, "raman_active": true, "kinetic_energy": "O 68%, Al 30%"}, {"frequency_cm-1": 411, "symmetry": "A″ (∥ b)", "relative_intensity": 22, "raman_active": true, "kinetic_energy": "O 75%, Al 24%"}, {"frequency_cm-1": 412, "symmetry": "A′ (⊥ b)", "relative_intensity": 11, "raman_active": true, "kinetic_energy": "O 71%, Al 28%"}, {"frequency_cm-1": 414, "symmetry": "A′ (⊥ b)", "relative_intensity": 17, "raman_active": true, "kinetic_energy": "O 60%, Al 38%"}, {"frequency_cm-1": 415, "symmetry": "A″ (∥ b)", "relative_intensity": 2, "raman_active": true, "kinetic_energy": "O 61%, Al 35%"}, {"frequency_cm-1": 420, "symmetry": "A′ (⊥ b)", "relative_intensity": 7, "raman_active": true, "kinetic_energy": "Al 49%, O 47%"}, {"frequency_cm-1": 420, "symmetry": "A″ (∥ b)", "relative_intensity": 0, "raman_active": true, "kinetic_energy": "O 56%, Al 42%"}, {"frequency_cm-1": 423, "symmetry": "A′ (⊥ b)", "relative_intensity": 31, "raman_active": true, "kinetic_energy": "O 50%, Al 46%"}, {"frequency_cm-1": 424, "symmetry": "A″ (∥ b)", "relative_intensity": 0, "raman_active": true, "kinetic_energy": "O 76%, Al 22%"}, {"frequency_cm-1": 427, "symmetry": "A′ (⊥ b)", "relative_intensity": 38, "raman_active": true, "kinetic_energy": "Al 49%, O 49%"}, {"frequency_cm-1": 434, "symmetry": "A″ (∥ b)", "relative_intensity": 12, "raman_active": true, "kinetic_energy": "O 66%, Al 32%"}, {"frequency_cm-1": 436, "symmetry": "A′ (⊥ b)", "relative_intensity": 9, "raman_active": true, "kinetic_energy": "O 55%, Al 41%"}, {"frequency_cm-1": 440, "symmetry": "A′ (⊥ b)", "relative_intensity": 5, "raman_active": true, "kinetic_energy": "O 60%, Al 35%"}, {"frequency_cm-1": 445, "symmetry": "A′ (⊥ b)", "relative_intensity": 6, "raman_active": true, "kinetic_energy": "O 70%, Al 28%"}, {"frequency_cm-1": 446, "symmetry": "A″ (∥ b)", "relative_intensity": 0, "raman_active": true, "kinetic_energy": "O 63%, Al 34%"}, {"frequency_cm-1": 456, "symmetry": "A′ (⊥ b)", "relative_intensity": 3, "raman_active": true, "kinetic_energy": "O 71%, Al 26%"}, {"frequency_cm-1": 460, "symmetry": "A″ (∥ b)", "relative_intensity": 19, "raman_active": true, "kinetic_energy": "O 57%, Al 32%"}, {"frequency_cm-1": 460, "symmetry": "A′ (⊥ b)", "relative_intensity": 6, "raman_active": true, "kinetic_energy": "O 66%, Al 26%"}, {"frequency_cm-1": 468, "symmetry": "A″ (∥ b)", "relative_intensity": 0, "raman_active": true, "kinetic_energy": "O 85%", "motion": "stretches Al–O"}, {"frequency_cm-1": 477, "symmetry": "A″ (∥ b)", "relative_intensity": 17, "raman_active": true, "kinetic_energy": "O 69%, Al 28%", "motion": "stretches Al–O"}, {"frequency_cm-1": 479, "symmetry": "A′ (⊥ b)", "relative_intensity": 10, "raman_active": true, "kinetic_energy": "O 71%, Al 27%", "motion": "stretches Al–O"}, {"frequency_cm-1": 483, "symmetry": "A′ (⊥ b)", "relative_intensity": 7, "raman_active": true, "kinetic_energy": "O 67%, Al 31%", "motion": "stretches Al–O"}, {"frequency_cm-1": 484, "symmetry": "A″ (∥ b)", "relative_intensity": 0, "raman_active": true, "kinetic_energy": "O 77%, Al 22%", "motion": "stretches Al–O"}, {"frequency_cm-1": 486, "symmetry": "A″ (∥ b)", "relative_intensity": 2, "raman_active": true, "kinetic_energy": "O 70%, Al 26%", "motion": "stretches Al–O"}, {"frequency_cm-1": 488, "symmetry": "A′ (⊥ b)", "relative_intensity": 37, "raman_active": true, "kinetic_energy": "O 58%, Al 38%"}, {"frequency_cm-1": 490, "symmetry": "A′ (⊥ b)", "relative_intensity": 1, "raman_active": true, "kinetic_energy": "O 68%, Al 26%", "motion": "stretches Al–O"}, {"frequency_cm-1": 490, "symmetry": "A″ (∥ b)", "relative_intensity": 50, "raman_active": true, "kinetic_energy": "O 66%, Al 33%", "motion": "stretches Al–O"}, {"frequency_cm-1": 497, "symmetry": "A′ (⊥ b)", "relative_intensity": 9, "raman_active": true, "kinetic_energy": "O 56%, Al 39%"}, {"frequency_cm-1": 499, "symmetry": "A″ (∥ b)", "relative_intensity": 2, "raman_active": true, "kinetic_energy": "O 75%, Al 25%", "motion": "stretches Al–O"}, {"frequency_cm-1": 500, "symmetry": "A″ (∥ b)", "relative_intensity": 5, "raman_active": true, "kinetic_energy": "O 61%, Al 37%", "motion": "stretches Al–O"}, {"frequency_cm-1": 505, "symmetry": "A′ (⊥ b)", "relative_intensity": 14, "raman_active": true, "kinetic_energy": "O 54%, Al 43%", "motion": "stretches Al–O"}, {"frequency_cm-1": 507, "symmetry": "A′ (⊥ b)", "relative_intensity": 87, "raman_active": true, "kinetic_energy": "O 56%, Al 41%", "motion": "stretches Al–O"}, {"frequency_cm-1": 507, "symmetry": "A″ (∥ b)", "relative_intensity": 15, "raman_active": true, "kinetic_energy": "O 55%, Al 42%", "motion": "stretches Al–O"}, {"frequency_cm-1": 509, "symmetry": "A′ (⊥ b)", "relative_intensity": 70, "raman_active": true, "kinetic_energy": "O 55%, Al 42%", "motion": "stretches Al–O"}, {"frequency_cm-1": 510, "symmetry": "A″ (∥ b)", "relative_intensity": 100, "raman_active": true, "kinetic_energy": "O 55%, Al 41%", "motion": "stretches Al–O"}, {"frequency_cm-1": 515, "symmetry": "A′ (⊥ b)", "relative_intensity": 77, "raman_active": true, "kinetic_energy": "O 61%, Al 36%", "motion": "stretches Al–O"}, {"frequency_cm-1": 517, "symmetry": "A″ (∥ b)", "relative_intensity": 0, "raman_active": true, "kinetic_energy": "O 68%, Al 30%", "motion": "stretches Al–O"}, {"frequency_cm-1": 518, "symmetry": "A″ (∥ b)", "relative_intensity": 0, "raman_active": true, "kinetic_energy": "O 66%, Al 31%", "motion": "stretches Al–O"}, {"frequency_cm-1": 519, "symmetry": "A′ (⊥ b)", "relative_intensity": 2, "raman_active": true, "kinetic_energy": "O 63%, Al 32%", "motion": "stretches Al–O"}, {"frequency_cm-1": 522, "symmetry": "A″ (∥ b)", "relative_intensity": 20, "raman_active": true, "kinetic_energy": "O 65%, Al 35%", "motion": "stretches Al–O"}, {"frequency_cm-1": 522, "symmetry": "A′ (⊥ b)", "relative_intensity": 6, "raman_active": true, "kinetic_energy": "O 67%, Al 31%"}, {"frequency_cm-1": 535, "symmetry": "A″ (∥ b)", "relative_intensity": 5, "raman_active": true, "kinetic_energy": "O 51%, Al 44%"}, {"frequency_cm-1": 535, "symmetry": "A′ (⊥ b)", "relative_intensity": 2, "raman_active": true, "kinetic_energy": "O 72%, Al 22%"}, {"frequency_cm-1": 540, "symmetry": "A′ (⊥ b)", "relative_intensity": 3, "raman_active": true, "kinetic_energy": "O 56%, Al 41%"}, {"frequency_cm-1": 542, "symmetry": "A″ (∥ b)", "relative_intensity": 0, "raman_active": true, "kinetic_energy": "O 58%, Al 41%", "motion": "stretches Al–O"}, {"frequency_cm-1": 545, "symmetry": "A′ (⊥ b)", "relative_intensity": 4, "raman_active": true, "kinetic_energy": "O 56%, Al 41%"}, {"frequency_cm-1": 551, "symmetry": "A′ (⊥ b)", "relative_intensity": 12, "raman_active": true, "kinetic_energy": "O 51%, Al 39%"}, {"frequency_cm-1": 552, "symmetry": "A′ (⊥ b)", "relative_intensity": 2, "raman_active": true, "kinetic_energy": "O 75%, Al 23%"}, {"frequency_cm-1": 554, "symmetry": "A″ (∥ b)", "relative_intensity": 8, "raman_active": true, "kinetic_energy": "O 58%, Al 32%"}, {"frequency_cm-1": 560, "symmetry": "A′ (⊥ b)", "relative_intensity": 6, "raman_active": true, "kinetic_energy": "O 57%, Al 40%", "motion": "stretches Al–O"}, {"frequency_cm-1": 565, "symmetry": "A″ (∥ b)", "relative_intensity": 0, "raman_active": true, "kinetic_energy": "O 53%, Al 41%", "motion": "stretches Al–O"}, {"frequency_cm-1": 566, "symmetry": "A′ (⊥ b)", "relative_intensity": 5, "raman_active": true, "kinetic_energy": "O 67%, Al 25%"}, {"frequency_cm-1": 569, "symmetry": "A′ (⊥ b)", "relative_intensity": 3, "raman_active": true, "kinetic_energy": "O 55%, Al 41%", "motion": "stretches Al–O"}, {"frequency_cm-1": 570, "symmetry": "A″ (∥ b)", "relative_intensity": 0, "raman_active": true, "kinetic_energy": "O 71%, Al 28%", "motion": "stretches Al–O"}, {"frequency_cm-1": 576, "symmetry": "A′ (⊥ b)", "relative_intensity": 6, "raman_active": true, "kinetic_energy": "O 70%, Al 29%"}, {"frequency_cm-1": 577, "symmetry": "A″ (∥ b)", "relative_intensity": 1, "raman_active": true, "kinetic_energy": "O 71%, Al 15%"}, {"frequency_cm-1": 579, "symmetry": "A′ (⊥ b)", "relative_intensity": 3, "raman_active": true, "kinetic_energy": "O 68%, Al 18%"}, {"frequency_cm-1": 583, "symmetry": "A″ (∥ b)", "relative_intensity": 1, "raman_active": true, "kinetic_energy": "O 67%, Al 30%", "motion": "stretches Al–O"}, {"frequency_cm-1": 586, "symmetry": "A″ (∥ b)", "relative_intensity": 3, "raman_active": true, "kinetic_energy": "O 80%, Al 20%"}, {"frequency_cm-1": 589, "symmetry": "A′ (⊥ b)", "relative_intensity": 7, "raman_active": true, "kinetic_energy": "O 60%, Al 34%"}, {"frequency_cm-1": 590, "symmetry": "A′ (⊥ b)", "relative_intensity": 0, "raman_active": true, "kinetic_energy": "O 62%, Al 33%"}, {"frequency_cm-1": 590, "symmetry": "A″ (∥ b)", "relative_intensity": 1, "raman_active": true, "kinetic_energy": "O 69%, Al 29%", "motion": "stretches Al–O"}, {"frequency_cm-1": 593, "symmetry": "A″ (∥ b)", "relative_intensity": 2, "raman_active": true, "kinetic_energy": "O 79%, Al 20%"}, {"frequency_cm-1": 597, "symmetry": "A′ (⊥ b)", "relative_intensity": 4, "raman_active": true, "kinetic_energy": "O 62%, Al 26%"}, {"frequency_cm-1": 597, "symmetry": "A″ (∥ b)", "relative_intensity": 0, "raman_active": true, "kinetic_energy": "O 67%, Al 32%", "motion": "stretches Al–O"}, {"frequency_cm-1": 599, "symmetry": "A″ (∥ b)", "relative_intensity": 0, "raman_active": true, "kinetic_energy": "O 57%, Al 29%"}, {"frequency_cm-1": 600, "symmetry": "A′ (⊥ b)", "relative_intensity": 14, "raman_active": true, "kinetic_energy": "Al 52%, O 45%", "motion": "stretches Al–O"}, {"frequency_cm-1": 605, "symmetry": "A′ (⊥ b)", "relative_intensity": 3, "raman_active": true, "kinetic_energy": "O 49%, Al 43%"}, {"frequency_cm-1": 609, "symmetry": "A′ (⊥ b)", "relative_intensity": 9, "raman_active": true, "kinetic_energy": "O 60%, Al 39%", "motion": "stretches Al–O"}, {"frequency_cm-1": 614, "symmetry": "A′ (⊥ b)", "relative_intensity": 3, "raman_active": true, "kinetic_energy": "O 72%, Al 25%"}, {"frequency_cm-1": 617, "symmetry": "A′ (⊥ b)", "relative_intensity": 2, "raman_active": true, "kinetic_energy": "O 51%, Al 45%"}, {"frequency_cm-1": 617, "symmetry": "A″ (∥ b)", "relative_intensity": 0, "raman_active": true, "kinetic_energy": "O 79%, Al 19%"}, {"frequency_cm-1": 621, "symmetry": "A′ (⊥ b)", "relative_intensity": 6, "raman_active": true, "kinetic_energy": "O 52%, Al 43%", "motion": "stretches Al–O"}, {"frequency_cm-1": 623, "symmetry": "A″ (∥ b)", "relative_intensity": 0, "raman_active": true, "kinetic_energy": "O 84%", "motion": "stretches Al–O"}, {"frequency_cm-1": 623, "symmetry": "A′ (⊥ b)", "relative_intensity": 3, "raman_active": true, "kinetic_energy": "O 63%, Al 36%", "motion": "stretches Al–O"}, {"frequency_cm-1": 628, "symmetry": "A′ (⊥ b)", "relative_intensity": 5, "raman_active": true, "kinetic_energy": "O 72%, Al 26%", "motion": "stretches Al–O"}, {"frequency_cm-1": 630, "symmetry": "A″ (∥ b)", "relative_intensity": 6, "raman_active": true, "kinetic_energy": "Al 60%, O 39%", "motion": "stretches Al–O"}, {"frequency_cm-1": 636, "symmetry": "A′ (⊥ b)", "relative_intensity": 6, "raman_active": true, "kinetic_energy": "Al 54%, O 44%", "motion": "stretches Al–O"}, {"frequency_cm-1": 637, "symmetry": "A′ (⊥ b)", "relative_intensity": 3, "raman_active": true, "kinetic_energy": "Al 52%, O 47%", "motion": "stretches Al–O"}, {"frequency_cm-1": 642, "symmetry": "A′ (⊥ b)", "relative_intensity": 6, "raman_active": true, "kinetic_energy": "O 65%, Al 33%"}, {"frequency_cm-1": 642, "symmetry": "A″ (∥ b)", "relative_intensity": 4, "raman_active": true, "kinetic_energy": "O 71%, Al 24%"}, {"frequency_cm-1": 643, "symmetry": "A′ (⊥ b)", "relative_intensity": 5, "raman_active": true, "kinetic_energy": "O 67%, Al 30%", "motion": "stretches Al–O"}, {"frequency_cm-1": 646, "symmetry": "A′ (⊥ b)", "relative_intensity": 8, "raman_active": true, "kinetic_energy": "O 71%, Al 27%", "motion": "stretches Al–O"}, {"frequency_cm-1": 646, "symmetry": "A″ (∥ b)", "relative_intensity": 10, "raman_active": true, "kinetic_energy": "O 68%, Al 31%", "motion": "stretches Al–O"}, {"frequency_cm-1": 649, "symmetry": "A′ (⊥ b)", "relative_intensity": 5, "raman_active": true, "kinetic_energy": "O 64%, Al 36%", "motion": "stretches Al–O"}, {"frequency_cm-1": 653, "symmetry": "A′ (⊥ b)", "relative_intensity": 4, "raman_active": true, "kinetic_energy": "Al 57%, O 42%", "motion": "stretches Al–O"}, {"frequency_cm-1": 660, "symmetry": "A″ (∥ b)", "relative_intensity": 4, "raman_active": true, "kinetic_energy": "O 76%, Al 23%", "motion": "stretches Al–O"}, {"frequency_cm-1": 664, "symmetry": "A′ (⊥ b)", "relative_intensity": 2, "raman_active": true, "kinetic_energy": "O 50%, Al 49%", "motion": "stretches Al–O"}, {"frequency_cm-1": 667, "symmetry": "A′ (⊥ b)", "relative_intensity": 31, "raman_active": true, "kinetic_energy": "O 77%, Al 20%", "motion": "stretches Al–O"}, {"frequency_cm-1": 668, "symmetry": "A′ (⊥ b)", "relative_intensity": 5, "raman_active": true, "kinetic_energy": "Al 72%, O 27%", "motion": "stretches Al–O"}, {"frequency_cm-1": 677, "symmetry": "A′ (⊥ b)", "relative_intensity": 1, "raman_active": true, "kinetic_energy": "O 65%, Al 34%", "motion": "stretches Al–O"}, {"frequency_cm-1": 677, "symmetry": "A′ (⊥ b)", "relative_intensity": 6, "raman_active": true, "kinetic_energy": "O 74%, Al 24%", "motion": "stretches Al–O"}, {"frequency_cm-1": 680, "symmetry": "A″ (∥ b)", "relative_intensity": 0, "raman_active": true, "kinetic_energy": "O 76%, Al 21%"}, {"frequency_cm-1": 682, "symmetry": "A′ (⊥ b)", "relative_intensity": 3, "raman_active": true, "kinetic_energy": "O 84%"}, {"frequency_cm-1": 686, "symmetry": "A″ (∥ b)", "relative_intensity": 0, "raman_active": true, "kinetic_energy": "O 85%"}, {"frequency_cm-1": 689, "symmetry": "A′ (⊥ b)", "relative_intensity": 4, "raman_active": true, "kinetic_energy": "O 84%"}, {"frequency_cm-1": 691, "symmetry": "A″ (∥ b)", "relative_intensity": 3, "raman_active": true, "kinetic_energy": "O 82%, Al 15%"}, {"frequency_cm-1": 691, "symmetry": "A′ (⊥ b)", "relative_intensity": 4, "raman_active": true, "kinetic_energy": "O 73%, Al 23%", "motion": "stretches Al–O"}, {"frequency_cm-1": 692, "symmetry": "A′ (⊥ b)", "relative_intensity": 3, "raman_active": true, "kinetic_energy": "O 73%, Al 22%", "motion": "stretches Al–O"}, {"frequency_cm-1": 692, "symmetry": "A″ (∥ b)", "relative_intensity": 0, "raman_active": true, "kinetic_energy": "O 79%"}, {"frequency_cm-1": 699, "symmetry": "A′ (⊥ b)", "relative_intensity": 32, "raman_active": true, "kinetic_energy": "O 73%, Al 21%", "motion": "stretches Al–O"}, {"frequency_cm-1": 700, "symmetry": "A″ (∥ b)", "relative_intensity": 32, "raman_active": true, "kinetic_energy": "O 71%, Al 22%", "motion": "stretches Al–O"}, {"frequency_cm-1": 711, "symmetry": "A′ (⊥ b)", "relative_intensity": 0, "raman_active": true, "kinetic_energy": "O 67%, Al 32%", "motion": "stretches Al–O"}, {"frequency_cm-1": 731, "symmetry": "A′ (⊥ b)", "relative_intensity": 39, "raman_active": true, "kinetic_energy": "O 70%, Al 29%", "motion": "stretches Al–O"}, {"frequency_cm-1": 745, "symmetry": "A′ (⊥ b)", "relative_intensity": 1, "raman_active": true, "kinetic_energy": "O 93%", "motion": "stretches Al–O"}, {"frequency_cm-1": 751, "symmetry": "A′ (⊥ b)", "relative_intensity": 6, "raman_active": true, "kinetic_energy": "O 89%", "motion": "stretches Al–O"}, {"frequency_cm-1": 754, "symmetry": "A″ (∥ b)", "relative_intensity": 17, "raman_active": true, "kinetic_energy": "O 72%, Al 28%", "motion": "stretches Al–O"}, {"frequency_cm-1": 763, "symmetry": "A′ (⊥ b)", "relative_intensity": 0, "raman_active": true, "kinetic_energy": "O 83%, Al 17%", "motion": "stretches Al–O"}, {"frequency_cm-1": 776, "symmetry": "A′ (⊥ b)", "relative_intensity": 0, "raman_active": true, "kinetic_energy": "O 89%", "motion": "stretches Al–O"}, {"frequency_cm-1": 780, "symmetry": "A″ (∥ b)", "relative_intensity": 11, "raman_active": true, "kinetic_energy": "O 78%, Al 22%", "motion": "stretches Al–O"}, {"frequency_cm-1": 780, "symmetry": "A′ (⊥ b)", "relative_intensity": 12, "raman_active": true, "kinetic_energy": "O 78%, Al 22%", "motion": "stretches Al–O"}, {"frequency_cm-1": 787, "symmetry": "A′ (⊥ b)", "relative_intensity": 1, "raman_active": true, "kinetic_energy": "O 83%, Al 16%", "motion": "stretches Al–O"}, {"frequency_cm-1": 792, "symmetry": "A′ (⊥ b)", "relative_intensity": 0, "raman_active": true, "kinetic_energy": "O 91%"}, {"frequency_cm-1": 796, "symmetry": "A′ (⊥ b)", "relative_intensity": 0, "raman_active": true, "kinetic_energy": "O 87%", "motion": "stretches Al–O"}, {"frequency_cm-1": 805, "symmetry": "A′ (⊥ b)", "relative_intensity": 3, "raman_active": true, "kinetic_energy": "O 86%", "motion": "stretches Al–O"}, {"frequency_cm-1": 806, "symmetry": "A″ (∥ b)", "relative_intensity": 19, "raman_active": true, "kinetic_energy": "O 72%, Al 28%", "motion": "stretches Al–O"}, {"frequency_cm-1": 808, "symmetry": "A′ (⊥ b)", "relative_intensity": 1, "raman_active": true, "kinetic_energy": "O 89%"}, {"frequency_cm-1": 822, "symmetry": "A″ (∥ b)", "relative_intensity": 11, "raman_active": true, "kinetic_energy": "O 71%, Al 29%", "motion": "stretches Al–O"}, {"frequency_cm-1": 822, "symmetry": "A′ (⊥ b)", "relative_intensity": 10, "raman_active": true, "kinetic_energy": "O 71%, Al 29%", "motion": "stretches Al–O"}, {"frequency_cm-1": 825, "symmetry": "A′ (⊥ b)", "relative_intensity": 2, "raman_active": true, "kinetic_energy": "O 69%, Al 29%", "motion": "stretches Al–O"}, {"frequency_cm-1": 843, "symmetry": "A′ (⊥ b)", "relative_intensity": 3, "raman_active": true, "kinetic_energy": "O 81%, Al 16%", "motion": "stretches Al–O"}, {"frequency_cm-1": 845, "symmetry": "A′ (⊥ b)", "relative_intensity": 0, "raman_active": true, "kinetic_energy": "O 74%, Al 21%", "motion": "stretches Al–O"}, {"frequency_cm-1": 877, "symmetry": "A′ (⊥ b)", "relative_intensity": 0, "raman_active": true, "kinetic_energy": "O 71%, Al 28%", "motion": "stretches Al–O"}, {"frequency_cm-1": 890, "symmetry": "A′ (⊥ b)", "relative_intensity": 1, "raman_active": true, "kinetic_energy": "O 69%, Al 30%", "motion": "stretches Al–O"}, {"frequency_cm-1": 899, "symmetry": "A′ (⊥ b)", "relative_intensity": 5, "raman_active": true, "kinetic_energy": "O 69%, Al 30%", "motion": "stretches Al–O"}, {"frequency_cm-1": 923, "symmetry": "A′ (⊥ b)", "relative_intensity": 0, "raman_active": true, "kinetic_energy": "O 66%, Al 34%", "motion": "stretches Al–O"}]}, "ground_state": {"method": "r²SCAN", "program": "dft", "energy_above_hull_meV_per_atom": 38, "magnetic_order": "none"}, "notes_on_the_results": {"notes": ["The second strongest line, at 507 cm⁻¹, is 87% as strong as the strongest, so a small error could make them change places.", "The Born charges, as means over directions and each element's atoms, are 2.04 for Mg, 2.86 for Al and −1.92 for O. A line's dipole needn't follow from the mean Born charges, since their principal values run from −2.29 to −1.41 for O.", "The remaining notes are on the crystal's structure and ground state.", "Learned potentials relaxed some other structures of this formula and put them higher, and DFT didn't calculate them, so one may still be lower."]}, "run_times": {"this_property": ["r²SCAN DFPT Γ-point phonons, permittivity and Born charges with their ground state (68 atoms, 16 k-points, further k-points of its own for the field's response): 18 min on 16 vCPUs (Intel Xeon)."]}}